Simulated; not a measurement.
{"formula": "RhIrCuSn", "space_group": "F-43m", "property": "plasma frequency and Fermi velocity", "method": {"name": "r²SCAN", "program": "The DFT code and BoltzTraP2 26.3.1", "known_error": "In our tests on 28 metals, its plasma frequencies missed the measured ones by 13% in the median and were mostly too high, most of all in the magnets Fe and FeSn, at 1.7 and 2.6 times the measured."}, "notes": ["BoltzTraP2 interpolated the bands from 120 irreducible k-points. The sums over the Fermi surface are at 300 K, without spin–orbit coupling. The plasma frequency is Drude's, unscreened. All electrons are taken to have one mean free path λ, which isn't calculated. Correlations that make electrons heavier are left out."], "values": {"plasma_frequency_eV": 5.43, "rms_fermi_velocity_1e5_m_per_s": 6.92, "resistivity_times_mean_free_path_1e-16_ohm_m2": 12.6}, "structure": {"cell": {"a": 6.175}, "sites": [["Rh", "4a", 0, 0, 0], ["Ir", "4b", 0.5, 0.5, 0.5], ["Cu", "4c", 0.25, 0.25, 0.25], ["Sn", "4d", 0.75, 0.75, 0.75]], "relaxed_in": "r²SCAN", "starting_structure": "a calculated one from the Alexandria database"}, "ground_state": {"method": "r²SCAN", "program": "dft", "energy_above_hull_meV_per_atom": 42, "magnetic_order": "none"}, "notes_on_the_results": {"notes": ["On their own k-mesh, these sums have 0.35 states per eV and atom at the Fermi level."]}, "run_times": {"this_property": ["r²SCAN single point with band energies, 3 runs (4 atoms, 9×9×9 k-mesh): from 7 s (bands at 56 k-points) to 15 s (bands at 320 k-points) on 4 vCPUs (AMD EPYC), summing to 32 s.", "BoltzTraP2, band interpolation and Boltzmann transport, 2 runs (4 atoms, 4 bands): 8 s (56 irreducible k-points) and 9 s (120 irreducible k-points) on 4 vCPUs (AMD EPYC).", "Together these used 3.3 vCPU-minutes."]}}